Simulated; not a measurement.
{"formula": "NiPd5As", "space_group": "P4/mmm", "property": "Bader charges", "method": {"name": "r²SCAN, with Bader's analysis of the density", "program": "our DFT code", "known_error": "In our tests on over 100 crystals, our DFT code's and VASP's mean charges of an element differed by 0.01 e in the median, and by about 0.3 e at most, in perchlorates, where our DFT code's match a calculation with all the electrons."}, "notes": ["Sites are numbered by element in the order of the structure's list, and are given only where an element's atoms differ by 0.05 e or more.", "A Bader charge is not an oxidation state: in a salt it's usually smaller, and in an alloy it also counts how the atoms share the space.", "Our own script averages the atoms' charges, and gives any maximum of the density on a bond between two like atoms of a non-metal or metalloid to those atoms.", "The remaining notes are on the crystal's structure and ground state.", "r²SCAN can give a metal moments that are too large, or that the real one lacks, and can choose the wrong order."], "caution": "Some of these results are doubtful; see the notes after them.", "structure": {"cell": {"a": 3.953, "c": 6.823}, "sites": [["Ni", "1a", 0, 0, 0], ["Pd", "1c", 0.5, 0.5, 0], ["Pd", "4i", 0, 0.5, 0.2777], ["As", "1d", 0.5, 0.5, 0.5]], "relaxed_in": "r²SCAN", "starting_structure": "a calculated one from the Alexandria database"}, "values": {"mean_charges_e": null}, "ground_state": {"method": "r²SCAN", "program": "our DFT code", "energy_above_hull_meV_per_atom": 41, "magnetic_order": "antiferromagnetic"}, "notes_on_the_results": {"notes": ["A run for this analysis departs from the ground state's: a moment differs by 0.15 μB. So one of the two isn't converged, or they are in different states. For that reason its figures, which follow, don't count as the crystal's values.", "Bader charges, in e, as each element's mean: Ni +0.41, Pd −0.13 and As +0.23.", "Where an element's atoms differ, their charges by site are: Pd1 −0.17 and Pd2 −0.12.", "The atoms' regions have mean volumes, in Å³, of: Ni 11.7, Pd 16.2 and As 14.0.", "The remaining notes are on the crystal's structure and ground state.", "In its magnetic order, a distortion strains the crystal by up to 0.5% and shifts atoms by up to 0.02 Å, which is averaged out in the structure that is given."]}, "run_times": {"this_property": ["Our DFT code, r²SCAN single point with Bader charges (14 atoms, 420 k-points, spin-polarised): 64 s on 16 vCPUs (AMD EPYC)."]}}